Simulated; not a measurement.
{"formula": "FeRhPdCu", "space_group": "F-43m", "property": "orbital make-up of the electronic states", "method": {"name": "r²SCAN, with Löwdin's projections of the states", "program": "our DFT code", "known_error": "In our tests on 61 crystals, our DFT code and VASP agreed within 0.05 eV on a centre and 1 point on a share nine times in ten, but another choice of orbitals often changes a share by 10 to 60% of itself, and typically moves a centre by 0.1 eV, or by 0.3 for an early metal's d and 0.7 for a metal's p."}, "notes": ["Our DFT code projects the states on free atoms' orbitals, made orthogonal by Löwdin's method, and our own script averages over energy, so counts and shares are approximate.", "A shell's centre is the mean energy of the middle 80% of its filled states, over all its element's atoms, and its marks are the means around their 10% and 90% points. Its count includes its share of the bonds, so a formally empty shell has one too.", "Energies are from the Fermi level, and states are counted down to −12 eV. A shell may have gaps between its marks, so its centre is a mean and needn't be a level. Weight in a distant band can pull a mark far out, and the centre too.", "Densities of states are of both spins, and are converged to about 5%, except beside narrow peaks and in dips. Those at the Fermi level are averaged over about 0.1 eV, so beside a steep edge they take in its tail.", "The rest of the states lies in shells that aren't named, such as most elements' outer s, or in no orbital, as between the atoms. Most metals' empty p shells aren't projected on, so their neighbours' counts and shares take in part of that weight.", "The remaining notes are on the crystal's structure and ground state.", "r²SCAN puts the magnetic metals Cr, Fe and Co too low in energy beside many of their compounds, so one that has been made can seem unstable, most of all where that element is among its competing phases.", "r²SCAN can give a metal moments that are too large, or that the real one lacks, and can choose the wrong order."], "caution": "The crystal's structure or ground state is in some doubt; see the notes after the results.", "values": {"filled_shells": {"Fe 3d": {"electrons_per_atom": 6.4, "centre_eV": -3.59, "lower_mark_eV": -5.3, "upper_mark_eV": -1.0}, "Rh 4d": {"electrons_per_atom": 8.5, "centre_eV": -2.37, "lower_mark_eV": -4.9, "upper_mark_eV": -0.6}, "Pd 4d": {"electrons_per_atom": 9.3, "centre_eV": -3.31, "lower_mark_eV": -5.1, "upper_mark_eV": -1.2}, "Cu 3d": {"electrons_per_atom": 9.7, "centre_eV": -2.23, "lower_mark_eV": -4.0, "upper_mark_eV": -0.9}}, "states_at_the_fermi_level_per_eV_per_atom": 0.3, "mean_states_per_eV_per_atom_in_ranges_from_the_fermi_level": {"−1.5 to 0 eV": 1.46, "−0.3 to 0 eV": 0.49, "0 to 0.3 eV": 0.22, "0 to 1.5 eV": 0.57}, "shares_at_the_fermi_level_percent": {"Rh 4d": 31, "Fe 3d": 20, "Pd 4d": 12, "Cu 3d": 12, "the rest": 26}, "states_at_the_fermi_level_per_eV_per_atom_of_its_element": {"Fe 3d": 0.24, "Rh 4d": 0.37, "Pd 4d": 0.14, "Cu 3d": 0.14}}, "structure": {"cell": {"a": 5.959}, "sites": [["Fe", "4a", 0, 0, 0], ["Rh", "4c", 0.25, 0.25, 0.25], ["Pd", "4d", 0.75, 0.75, 0.75], ["Cu", "4b", 0.5, 0.5, 0.5]], "relaxed_in": "r²SCAN", "starting_structure": "a calculated one from the Alexandria database"}, "ground_state": {"method": "r²SCAN", "program": "our DFT code", "energy_above_hull_meV_per_atom": 49, "magnetic_order": "ferromagnetic"}, "notes_on_the_results": {"notes": ["Within 1.5 eV of the Fermi level the density of states, per eV and atom and averaged over about 0.1 eV, is highest (2.87) at −1.40 eV. Within 1.5 eV of the Fermi level it is lowest (0.17) at +0.30 eV.", "The remaining notes are on the crystal's structure and ground state.", "The ground state leaves out spin–orbit coupling, which is strong on Rh, and can change or remove the moments, and with them the order and any gap."]}, "run_times": {"this_property": ["Our DFT code, r²SCAN single point with density of states (4 atoms, 10×10×10 k-mesh, 19×19×19 k-mesh for the density of states, spin-polarised): 50 s on 4 vCPUs (AMD EPYC)."]}}